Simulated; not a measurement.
{"formula": "Ba2RhZn", "space_group": "P6_3/mmc", "property": "plasma frequency and Fermi velocity", "method": {"name": "r²SCAN+rVV10", "program": "The DFT code and BoltzTraP2 26.3.1", "known_error": "In our tests on 28 metals, its plasma frequencies missed the measured ones by 13% in the median and were mostly too high, most of all in the magnets Fe and FeSn, at 1.7 and 2.6 times the measured."}, "notes": ["The sums over the Fermi surface are at 300 K, without spin–orbit coupling. The plasma frequency is Drude's, unscreened. All electrons are taken to have one mean free path λ, which isn't calculated. Correlations that make electrons heavier are left out.", "These are the figures of the magnetic order that is given, and can change much with that order."], "caution": "Some of these results are doubtful; see the notes after them.", "values": {"plasma_frequency_eV": 1.89, "rms_fermi_velocity_1e5_m_per_s": 3.46, "resistivity_times_mean_free_path_1e-16_ohm_m2": 53.0, "lowest_plasma_frequency_eV": 0.93, "highest_plasma_frequency_eV": 2.22, "resistivity_times_mean_free_path_along_best_axis_1e-16_ohm_m2": 39.5, "resistivity_times_mean_free_path_along_worst_axis_1e-16_ohm_m2": 169}, "structure": {"cell": {"a": 4.42, "c": 16.737}, "sites": [["Ba", "4f", "1/3", "2/3", 0.6241], ["Rh", "2c", "1/3", "2/3", 0.25], ["Zn", "2b", 0, 0, 0.25]], "relaxed_in": "r²SCAN+rVV10", "starting_structure": "a calculated one from the Open Quantum Materials Database"}, "ground_state": {"method": "r²SCAN+rVV10", "program": "dft", "energy_above_hull_meV_per_atom": 0, "magnetic_order": "antiferromagnetic"}, "notes_on_the_results": {"notes": ["The plasma frequency is 2.22 eV in the ab plane and 0.93 along c, with a root mean square of 1.89. On their own k-mesh, these sums have 0.41 states per eV and atom at the Fermi level.", "The resistivity times λ is 39.5 × 10⁻¹⁶ Ω m² in the ab plane and 169 along c, with a harmonic mean of 53.0.", "A check of the slopes at some points suggests that the interpolation makes the plasma frequency about 3% too low.", "The remaining notes are on the crystal's structure and ground state.", "Each spin is spread over several atoms or lies between them. The spin density's absolute value adds up to 0.60 μB per formula unit, and the moments within atomic spheres, without their signs, to 0.08. The state that counts as parallel spins has a net moment of 0.56 μB per formula unit. DFT often gives a metal weak moments that the real one lacks, so this one's may not be real."]}, "run_times": {"this_property": ["r²SCAN+rVV10 single point with band energies, 3 runs (8 atoms, 363 k-points, spin-polarised): from 77 s (bands at 42 k-points) to 2.4 min (bands at 266 k-points) on 4 vCPUs (Intel Xeon), summing to 5.3 min.", "r²SCAN+rVV10 single point with band energies, 26 runs (8 atoms, 363 k-points, spin-polarised): from 46 s to 3.2 min (both of those: bands at 320 k-points) on 16 vCPUs (Intel Xeon), summing to 44 min.", "BoltzTraP2, band interpolation and Boltzmann transport, 5 runs (8 atoms, 10 bands): from 4 s (100 irreducible k-points) to 33 s (1,666 irreducible k-points) on 4 vCPUs, summing to 56 s.", "BoltzTraP2, band interpolation and Boltzmann transport (8 atoms, 10 bands, 4,750 irreducible k-points): 1.7 min on 32 vCPUs (AMD EPYC).", "BoltzTraP2, band interpolation and Boltzmann transport, out of memory (8 atoms, 10 bands, 13,132 irreducible k-points): 2 s on 32 vCPUs (AMD EPYC).", "Together these used 13 vCPU-hours."]}}